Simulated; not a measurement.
{"formula": "NaSn2Cl5", "space_group": "Pnnm", "property": "band gap", "method": {"name": "HSE06, without phonons or spin–orbit coupling, but for the values that name the coupling", "program": "dft", "known_error": "In our tests on 31 oxides and halides of Zn, Cd, Ga, In, Ge, Sn or Sb, HSE06's gap was nearly always narrower than the measured one, by 0.55 eV on average."}, "notes": ["The change that spin–orbit coupling makes to the gap is from HSE06 made self-consistent with it."], "caution": "The crystal's structure or ground state is in some doubt; see the notes after the results.", "values": {"band_gap_eV": 3.74, "gap_type": "direct", "valence_top_at": "Γ", "conduction_bottom_at": "Γ", "least_direct_gap_eV": 3.74, "band_gap_with_spin_orbit_eV": 3.7, "least_direct_gap_with_spin_orbit_eV": 3.7}, "structure": {"cell": {"a": 8.155, "b": 11.834, "c": 8.649}, "sites": [["Na", "4e", 0, 0, 0.2484], ["Sn", "4g", 0.0387, 0.3262, 0], ["Sn", "4g", 0.4598, 0.8289, 0], ["Cl", "4f", 0, 0.5, 0.2955], ["Cl", "4g", 0.1625, 0.8996, 0], ["Cl", "4g", 0.3099, 0.439, 0], ["Cl", "8h", 0.1726, 0.2067, 0.2187]], "relaxed_in": "r²SCAN+rVV10", "starting_structure": "a calculated one from the Materials Project"}, "ground_state": {"method": "r²SCAN+rVV10", "program": "dft", "energy_above_hull_meV_per_atom": 0, "band_gap_eV": 3.23, "band_gap_with_spin_orbit_eV": 3.19, "magnetic_order": "none"}, "notes_on_the_results": {"notes": ["The remaining notes are on the crystal's structure and ground state.", "Learned potentials relaxed some other structures of this formula and put them higher, and DFT didn't calculate them, so one may still be lower."]}, "run_times": {"this_property": ["HSE06 single point with band energies, 2 runs (32 atoms): 16 s (4 k-points, bands at 1 k-point) and 27 s (8 k-points, bands at 4 k-points) on 32 vCPUs (AMD EPYC).", "HSE06+SOC single point with band energies (32 atoms, 4 k-points, bands at 1 k-point): 3.0 min on 32 vCPUs (Intel Xeon).", "Together these used 2.0 vCPU-hours."]}}